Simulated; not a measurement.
{"formula": "CuFeCrTe4", "space_group": "P4_122", "property": "magnetic ground state among collinear orders", "method": {"name": "r²SCAN", "program": "dft", "known_error": "On metals of V to Ni other than oxides and halides in our tests, it told rightly whether a magnet has a net moment or is an antiferromagnet in 82 of 96, made strong magnets' net moments 14% too large on average, and gave moments to 13 of 22 that have no magnetic order. Its competing phases and elements may have used any of our builds. Put on one zero, their energies agreed within 0.13 meV per atom in nine of ten, but about one magnetic run in fifty ended in another state."}, "notes": ["The moments are spins alone, and a site's is that within a sphere whose radius is about 0.4 of its atom's shortest bond.", "A label such as Te1 counts that element's sites, in the structure's order.", "The values with spin–orbit coupling rest on a further run, with no atom moved and the spins started along c. All the others leave it out.", "The polarisation is averaged over about 0.1 eV.", "Moments that are too large can reverse the polarisation's sign, as they do in iron.", "In our tests r²SCAN made most magnetic metals' net moments too large, a few by over half. A weak moment can be several times too large, and even a large one may not be real."], "caution": "Some of these results are doubtful; see the notes after them.", "values": {"magnetic_order": "ferrimagnetic", "kind_of_order_is_decided_in_this_method": false, "net_moment_μB_per_formula_unit": 4.07, "magnetisation_T": 0.28, "site_moments_μB": {"Cu": -0.06, "Fe": [2.69, -2.62], "Cr": [3.09, 3.06], "Te1": [-0.05, -0.09], "Te2": [-0.06, -0.11]}, "spin_polarisation_at_fermi_level_percent": 43, "with_spin_orbit": {"sizes_of_spin_moments_μB": {"Fe": 2.69, "Cr": 3.09}, "net_spin_moment_μB_per_formula_unit": 4.1}, "without_it_on_the_same_k_points": {"sizes_of_spin_moments_μB": {"Fe": 2.68, "Cr": 3.08}, "net_spin_moment_μB_per_formula_unit": 4.06}, "list_of_orders": [{"order": "the ground state's order (spins opposed in 1/4 of the Cr–Fe pairs at 3.93 Å, half of the Fe–Fe pairs at 3.95 Å and none of the Cr–Cr pairs at 6.82 Å)", "energy_meV_per_magnetic_atom": -0.7}, {"order": "parallel spins", "energy_meV_per_magnetic_atom": 0}, {"order": "spins opposed in half of the Cr–Fe pairs at 3.93 Å, all of the Fe–Fe pairs at 3.95 Å and none of the Cr–Cr pairs at 6.82 Å", "energy_meV_per_magnetic_atom": 2.0}, {"order": "Cr opposed to Fe (spins opposed in all of the Cr–Fe pairs at 3.93 Å, none of the Fe–Fe pairs at 3.95 Å and none of the Cr–Cr pairs at 6.82 Å)", "energy_meV_per_magnetic_atom": 19.8}]}, "structure": {"cell": {"a": 7.867, "c": 11.126}, "sites": [["Cu", "4c", 0.2454, 0.2454, 0.375], ["Fe", "4a", 0, 0.252, 0], ["Cr", "4b", 0.5, 0.2505, 0], ["Te", "8d", 0.0157, 0.2461, 0.7602], ["Te", "8d", 0.2474, 0.4872, 0.995]], "relaxed_in": "r²SCAN", "starting_structure": "a calculated one from the Open Quantum Materials Database"}, "ground_state": {"method": "r²SCAN", "program": "dft", "energy_above_hull_meV_per_atom": 49}, "notes_on_the_results": {"notes": ["By their coarse meshes of k-points, the list's energies can be several meV off.", "The magnetic order is undecided, since the lowest states are too close to rank with confidence. One of them has a net moment of 5.1 μB per formula unit, and the values are for another. Spins are opposed in 1/4 of the Cr–Fe pairs at 3.93 Å and in half of the Fe–Fe pairs at 3.95 Å.", "This is the lowest state found from 37 collinear starts. The list's distances and energies, per Fe or Cr atom, are from rougher runs with fewer k-points, on the structure relaxed from parallel spins. With the two compared states relaxed and with the full k-points, this state lies 1.3 meV per Fe or Cr atom below parallel spins. The list leaves out further states, from +3.2 up.", "In its magnetic order, a distortion strains the crystal by up to 0.2% and shifts atoms by up to 0.02 Å, which is averaged out in the structure that is given. Before that averaging, half of Fe has 6 Te at 2.66 to 2.70 Å and half has 6 Te (2 at 2.67, 2 at 2.68 and 2 at 2.69 Å)."]}}